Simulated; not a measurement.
{"formula": "MnTiO3", "space_group": "R-3", "property": "relaxed structure and ground state", "method": {"name": "PBE", "program": "VASP 6.6.1", "in_general": "The crystal is relaxed with density functional theory in VASP, a plane-wave PAW code, using PBE, a GGA functional, with spin. DFT starts from a learned potential's guess (PET-MAD or PET-OMat) where that lies near the starting structure, and from the starting structure too where the guess goes far. A few collinear magnetic orders are tried wherever a moment survives, and the relaxation keeps the starting symmetry unless such an order lowers it. All this is at 0 K, for perfectly ordered crystals, without zero-point energy, spin–orbit coupling, a Hubbard U or long-range dispersion forces. VASP gives the energies, forces and stresses, and our own optimiser moves the atoms and the cell, with the stress corrected for the finite cutoff."}, "structure": {"cell": {"a": 5.137, "c": 14.325}, "sites": [["Mn", "6c", 0, 0, 0.1429], ["Ti", "6c", 0, 0, 0.3536], ["O", "18f", 0.0147, 0.3717, 0.9218]], "relaxed_in": "PBE", "starting_structure": "a measured one from the Crystallography Open Database", "before_relaxation": {"space_group": "R-3", "cell": {"a": 5.139, "c": 14.286}, "sites": [["Mn", "6c", 0, 0, 0.1398], ["Ti", "6c", 0, 0, 0.3522], ["O", "18f", 0.0133, 0.3759, 0.9241]]}}, "values": {"volume_Å3_per_atom": 10.91, "density_g_per_cm3": 4.59, "formation_energy_eV_per_atom": -2.406, "band_gap_eV": 1.35, "least_direct_gap_eV": 1.45, "magnetic_order": "antiferromagnetic", "net_spin_moment_μB_per_formula_unit": 0.0, "largest_atomic_spin_moment_μB": 3.92}, "measured": ["Measured at an unlisted temperature: a = 5.139 Å and c = 14.286 Å (Liferovich and Mitchell, Physics and Chemistry of Minerals, 2005; COD 9007384). The relaxed volume is 0.2% larger. In the measured cell, the relaxed fractional coordinates put every atom within 0.05 Å of its measured place."], "notes_on_the_results": {"notes": ["Relaxed MnTiO₃: space group R-3, 10 atoms in the primitive cell, 10.91 Å³ per atom, 4.59 g/cm³", "Neighbours: Mn has 6 O (3 at 2.09 and 3 at 2.25 Å) [MnO₆ octahedron, angles 75 to 102°]. Ti has 6 O (3 at 1.89 and 3 at 2.12 Å) [TiO₆ octahedron, uneven bonds, angles 81 to 102°]. O has 2 Ti at 1.89 and 2.12 Å and 2 Mn at 2.09 and 2.25 Å. The shortest Mn–Ti distance is 3.02 Å, Ti–Ti 3.02 Å and Mn–Mn 3.04 Å.", "Formation energy: −2.406 eV per atom, from α-Mn (space group I-43m, taken as ferrimagnetic, unlike the real metal), hcp Ti (space group P6_3/mmc) and O₂ molecules.", "Magnetism: antiferromagnetic, with no net moment. Spins are opposed in all of the Mn–Mn pairs at 3.04 Å and in all at 4.09 Å. The spins form alternating (012) layers, 1.6 to 2.2 Å apart. The moments within atomic spheres, whose radii are about 0.4 of each atom's shortest bond and so grow with it, are Mn ±3.92 μB.", "This is the lowest state found from eight collinear starts. On the structure relaxed from parallel spins, rougher runs with fewer k-points give the states these energies in meV per Mn, by the share of Mn–Mn pairs that are opposed: this order (all at 3.08 Å and all at 3.99 Å), −73; all at 3.08 Å and none at 3.99 Å, −70; 2/3 at 3.08 Å and none at 3.99 Å, −57; 2/3 at 3.08 Å and all at 3.99 Å, −52; parallel, 0. With each relaxed and with the full k-points, this state lies 79 meV per Mn below parallel spins. The list leaves out further states, from −36 up.", "Band gap (PBE): 1.35 eV, indirect, from a point near k = (0.42, −0.04, 0.79) to the zone-boundary point k = (0, 0.5, 1). The least direct gap is 1.45 eV, at a point near k = (0.12, 0.38, 0.43). Here k is in the reciprocal axes of the conventional cell."]}, "run_times": {"this_calculation": ["VASP, PBE single point, 6 runs (10 atoms, spin-polarised): from 26 s (50 k-points, light settings) to 1.9 min (6×6×6 k-mesh) on 16 vCPUs, summing to 6.2 min.", "VASP, PBE single point, 6 runs (20 atoms, spin-polarised, light settings): from 40 s (25 k-points) to 1.8 min (32 k-points) on 32 vCPUs, summing to 7.8 min.", "The learned potential PET-OMat, finite-difference Hessian to precondition DFT's relaxation, 2 runs (10 atoms): 8 to 13 s each on 4 vCPUs (AMD EPYC).", "VASP, PBE relaxation, 2 runs (10 atoms, 50 k-points, spin-polarised, 3 steps): 1.7 to 2.2 min each on 16 vCPUs (AMD EPYC).", "VASP, PBE single point with band energies (10 atoms, 6×6×6 k-mesh, bands at 173 k-points, spin-polarised): 4.1 min on 16 vCPUs (Intel Xeon).", "Together these used 7.9 vCPU-hours."]}}